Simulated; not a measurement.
{"formula": "Fe3Pt4Ga", "space_group": "Pmmm", "property": "magnetic moments under pressure", "method": {"name": "r²SCAN, from cells of slightly less and more volume with the shape and atoms relaxed, at 0 K", "program": "dft", "known_error": "In our tests of r²SCAN on three strongly magnetic metals, the net moment's fall with pressure was within 12% of the measured one in two of them, but three times too small in YFe₂, and in 29 crystals whose d ln m/d ln V was 1 or more, another meta-GGA found no magnetic order in half, and typically differed by a factor of two in the rest."}, "notes": ["The values leave out spin–orbit coupling.", "The remaining notes are on the crystal's structure and ground state.", "r²SCAN puts the magnetic metals Cr, Fe and Co too low in energy beside many of their compounds, so one that has been made can seem unstable, most of all where that element is among its competing phases.", "r²SCAN can give a metal moments that are too large, or that the real one lacks, and can choose the wrong order."], "values": {"log_moment_slope_with_log_volume": 0.38, "hydrostatic_bulk_modulus_GPa": 209}, "structure": {"cell": {"a": 3.683, "b": 3.926, "c": 7.817}, "sites": [["Fe", "1a", 0, 0, 0], ["Fe", "2r", 0, 0.5, 0.2393], ["Pt", "1f", 0.5, 0.5, 0], ["Pt", "1h", 0.5, 0.5, 0.5], ["Pt", "2s", 0.5, 0, 0.2482], ["Ga", "1c", 0, 0, 0.5]], "relaxed_in": "r²SCAN", "starting_structure": "a calculated one from the Alexandria database"}, "ground_state": {"method": "r²SCAN", "program": "dft", "energy_above_hull_meV_per_atom": 31, "magnetic_order": "ferromagnetic"}, "notes_on_the_results": {"notes": ["With 2% less and more volume (steps of 0.02 in ln V), and the shape and atoms relaxed, in the same magnetic order, the pressure changes by +4.39 and −3.98 GPa, which is a bulk modulus of 209 GPa. Each 1% of volume changes a by 0.32%, b by 0.33% and c by 0.35%.", "The integral of the spin density's size, which is 1.48 μB per atom, changes by −0.78% when squeezed and by +0.74% when stretched, so d ln m/d ln V is 0.38. The net moment changes by −0.075 and +0.070 μB per formula unit."]}, "run_times": {"this_property": ["r²SCAN relaxation in a fixed cell, 8 runs (8 atoms, 800 k-points, spin-polarised): from 24 s to 42 s (both of those: 4 steps) on 16 vCPUs (AMD EPYC), summing to 4.0 min."]}}